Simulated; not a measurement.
{"series": "Fe adatoms at steps of Ru", "what_changes": "the step", "about": "These values are gathered from the members' own records, and the series may have further members that aren't given here. A pair of members is compared in the methods that have both. The methods disagree on it if two put it in opposite orders, each by more than any stated margin, and it's otherwise too close to tell if one is within that margin. Signs are counted likewise. A percentage is null where the mean size is within the margin. Agreement between methods doesn't show that they're right.", "quantities": [{"quantity": "barrier for hopping along the step's foot, in eV", "methods_and_checks": ["Plane-wave PAW in the DFT code. Sites and paths were searched on a learned potential that was corrected to each member's first method, and were converged in every semilocal one, while any hybrid's values are single points. The steps lie only four to six rows apart, and wider terraces weren't tried. That, the slab's thinness and its k-mesh can each move a small value by a large part of itself. A barrier for hopping is the highest saddle on the lowest route that was found from the adatom's lowest site to a copy of it, less that site's energy. Against 5 measured barriers along steps, r²SCAN+rVV10's median error is 35% (0.27 eV), and against 10 measured Ehrlich–Schwoebel barriers it is 0.15 eV (120% of their mean size), with 0.68 eV the worst. PBEsol's are 39% and 136%, and RPBE's 30% and 98%. Always guessing the median measured value would err by 18% and 0.05 eV (44%), so both miss our marks. It was noticed afterwards that one measured descent probably counts from a trap at the step's brink. Counted so, r²SCAN+rVV10's median error falls to 0.10 eV (85%), which still misses. Real steps have kinks, at which descent can be easier."], "members": [{"member": "a B step (with a triangular microfacet) of Ru(0001)", "note": "Its own record lists a doubt.", "PBEsol": 0.528, "r²SCAN+rVV10": 0.571, "RPBE": 0.492}, {"member": "an A step (with a square microfacet) of Ru(0001)", "note": "Its own record lists a doubt.", "PBEsol": 0.791, "r²SCAN+rVV10": 0.649, "RPBE": 0.646}], "agreement": {"margin": 0.02, "all methods": {"on_each_member's_sign": {"agree": 2, "disagree": 0}, "on_each_pair's_order": {"agree": 1, "disagree": 0}}, "r²SCAN+rVV10 against PBEsol": {"on_each_member's_sign": {"agree": 2, "disagree": 0}, "on_each_pair's_order": {"agree": 1, "disagree": 0}, "mean_difference": -0.0495, "mean_absolute_difference_as_percent_of_the_mean_size": 14.0, "mean_absolute_difference_in_changes_between_members_as_percent_of_their_mean_size": 70.3}, "RPBE against PBEsol": {"on_each_member's_sign": {"agree": 2, "disagree": 0}, "on_each_pair's_order": {"agree": 1, "disagree": 0}, "mean_difference": -0.0905, "mean_absolute_difference_as_percent_of_the_mean_size": 13.7, "mean_absolute_difference_in_changes_between_members_as_percent_of_their_mean_size": 41.4}}}, {"quantity": "Ehrlich–Schwoebel barrier, by a hop, in eV", "methods_and_checks": ["Plane-wave PAW in the DFT code. Sites and paths were searched on a learned potential that was corrected to each member's first method, and were converged in every semilocal one, while any hybrid's values are single points. The steps lie only four to six rows apart, and wider terraces weren't tried. That, the slab's thinness and its k-mesh can each move a small value by a large part of itself. An Ehrlich–Schwoebel barrier is the descent's saddle less that of the terrace's hop. Against 5 measured barriers along steps, r²SCAN+rVV10's median error is 35% (0.27 eV), and against 10 measured Ehrlich–Schwoebel barriers it is 0.15 eV (120% of their mean size), with 0.68 eV the worst. PBEsol's are 39% and 136%, and RPBE's 30% and 98%. Always guessing the median measured value would err by 18% and 0.05 eV (44%), so both miss our marks. It was noticed afterwards that one measured descent probably counts from a trap at the step's brink. Counted so, r²SCAN+rVV10's median error falls to 0.10 eV (85%), which still misses. Real steps have kinks, at which descent can be easier."], "members": [{"member": "a B step (with a triangular microfacet) of Ru(0001)", "note": "Its own record lists a doubt.", "PBEsol": 0.555, "r²SCAN+rVV10": 0.702, "RPBE": 0.502}, {"member": "an A step (with a square microfacet) of Ru(0001)", "note": "Its own record lists a doubt.", "r²SCAN+rVV10": 0.653, "RPBE": 0.488}]}, {"quantity": "Ehrlich–Schwoebel barrier, by exchange, in eV", "methods_and_checks": ["Plane-wave PAW in the DFT code. Sites and paths were searched on a learned potential that was corrected to each member's first method, and were converged in every semilocal one, while any hybrid's values are single points. The steps lie only four to six rows apart, and wider terraces weren't tried. That, the slab's thinness and its k-mesh can each move a small value by a large part of itself. An Ehrlich–Schwoebel barrier is the descent's saddle less that of the terrace's hop. Against 5 measured barriers along steps, r²SCAN+rVV10's median error is 35% (0.27 eV), and against 10 measured Ehrlich–Schwoebel barriers it is 0.15 eV (120% of their mean size), with 0.68 eV the worst. PBEsol's are 39% and 136%, and RPBE's 30% and 98%. Always guessing the median measured value would err by 18% and 0.05 eV (44%), so both miss our marks. It was noticed afterwards that one measured descent probably counts from a trap at the step's brink. Counted so, r²SCAN+rVV10's median error falls to 0.10 eV (85%), which still misses. Real steps have kinks, at which descent can be easier."], "members": [{"member": "a B step (with a triangular microfacet) of Ru(0001)", "note": "Its own record lists a doubt.", "PBEsol": 0.668, "r²SCAN+rVV10": 0.695, "RPBE": 0.661}, {"member": "an A step (with a square microfacet) of Ru(0001)", "note": "Its own record lists a doubt.", "r²SCAN+rVV10": 0.689, "RPBE": 0.566}]}, {"quantity": "energy at the step's foot, from the terrace, in eV", "methods_and_checks": ["Plane-wave PAW in the DFT code. Sites and paths were searched on a learned potential that was corrected to each member's first method, and were converged in every semilocal one, while any hybrid's values are single points. The steps lie only four to six rows apart, and wider terraces weren't tried. That, the slab's thinness and its k-mesh can each move a small value by a large part of itself. It is negative where the step's foot binds the adatom more strongly than the terrace does. It wasn't checked against measurements."], "members": [{"member": "a B step (with a triangular microfacet) of Ru(0001)", "note": "Its own record lists a doubt.", "PBEsol": -0.65, "r²SCAN+rVV10": -0.65, "RPBE": -0.525}, {"member": "an A step (with a square microfacet) of Ru(0001)", "note": "Its own record lists a doubt."}]}, {"quantity": "adsorption energy at the step's foot, in eV", "methods_and_checks": ["Plane-wave PAW in the DFT code. Sites and paths were searched on a learned potential that was corrected to each member's first method, and were converged in every semilocal one, while any hybrid's values are single points. The steps lie only four to six rows apart, and wider terraces weren't tried. That, the slab's thinness and its k-mesh can each move a small value by a large part of itself. An adsorption energy is from the clean slab and the free atom, and is negative where the atom binds. Against 26 measured adsorption energies of metal atoms, nearly all on metals, r²SCAN+rVV10's median error is 26% (0.53 eV; always guessing the measured median gives 15%), and it binds too strongly in 21. That misses our mark of 10%."], "members": [{"member": "a B step (with a triangular microfacet) of Ru(0001)", "note": "Its own record lists a doubt.", "PBEsol": -5.417, "r²SCAN+rVV10": -4.916, "RPBE": -4.165}, {"member": "an A step (with a square microfacet) of Ru(0001)", "note": "Its own record lists a doubt.", "PBEsol": -5.743, "r²SCAN+rVV10": -5.178, "RPBE": -4.445}], "agreement": {"margin": 0.02, "all methods": {"on_each_member's_sign": {"agree": 2, "disagree": 0}, "on_each_pair's_order": {"agree": 1, "disagree": 0}}, "r²SCAN+rVV10 against PBEsol": {"on_each_member's_sign": {"agree": 2, "disagree": 0}, "on_each_pair's_order": {"agree": 1, "disagree": 0}, "mean_difference": 0.533, "mean_absolute_difference_as_percent_of_the_mean_size": 9.6, "mean_absolute_difference_in_changes_between_members_as_percent_of_their_mean_size": 19.6}, "RPBE against PBEsol": {"on_each_member's_sign": {"agree": 2, "disagree": 0}, "on_each_pair's_order": {"agree": 1, "disagree": 0}, "mean_difference": 1.27, "mean_absolute_difference_as_percent_of_the_mean_size": 22.8, "mean_absolute_difference_in_changes_between_members_as_percent_of_their_mean_size": 14.1}}}]}